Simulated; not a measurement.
{"formula": "V2O4(SO4)", "space_group": "Pnma", "property": "electric field gradients and quadrupole couplings", "method": {"name": "r²SCAN+rVV10", "program": "dft", "known_error": "In our tests on 74 crystals, 83 quadrupole couplings of various elements lay typically 10% from the measured ones, and within 25% four times in five, though small ones can be far off."}, "notes": ["The gradients are for atoms at rest. Vzz is the tensor's principal value of largest size. A coupling is the size of eQVzz/h, for the isotope's tabulated quadrupole moment Q (Stone, IAEA, INDC(NDS)-0833, 2021). A site's number counts its element's sites in the structure's order.", "The remaining notes are on the crystal's structure and ground state.", "The gap in r²SCAN+rVV10 is typically 20 to 30% too narrow, by our tests."], "caution": "Some of these results are doubtful; see the notes after them.", "values": {"sites": {"V": {"Vzz_1e21_V_per_m2": 4.25, "asymmetry": 0.11, "Vzz_axis": "at 71° to its shortest bond (to O)", "isotope": "51V", "quadrupole_coupling_size_MHz": 5.34, "highest_NQR_line_MHz": 1.14}, "S": {"Vzz_1e21_V_per_m2": -8.05, "asymmetry": 0.33, "isotope": "33S", "quadrupole_coupling_size_MHz": 13.5, "highest_NQR_line_MHz": 6.87}, "O1": {"Vzz_1e21_V_per_m2": 12.2, "asymmetry": 0.25, "isotope": "17O", "quadrupole_coupling_size_MHz": 7.57, "highest_NQR_line_MHz": 2.25}, "O2": {"Vzz_1e21_V_per_m2": 11.9, "asymmetry": 0.15, "isotope": "17O", "quadrupole_coupling_size_MHz": 7.39, "highest_NQR_line_MHz": 2.21}, "O3": {"Vzz_1e21_V_per_m2": 3.8, "asymmetry": 0.74, "isotope": "17O", "quadrupole_coupling_size_MHz": 2.35, "highest_NQR_line_MHz": 0.65}, "O4": {"Vzz_1e21_V_per_m2": 14.1, "asymmetry": 0.11, "isotope": "17O", "quadrupole_coupling_size_MHz": 8.73, "highest_NQR_line_MHz": 2.61}, "O5": {"Vzz_1e21_V_per_m2": 1.56, "asymmetry": 0.94, "isotope": "17O", "quadrupole_coupling_size_MHz": 0.965, "highest_NQR_line_MHz": 0.258}}}, "structure": {"cell": {"a": 5.312, "b": 12.616, "c": 8.699}, "sites": [["V", "8d", 0.1661, 0.0442, 0.1196], ["S", "4c", 0.454, 0.25, 0.003], ["O", "4c", 0.0921, 0.25, 0.3549], ["O", "4c", 0.5824, 0.25, 0.8599], ["O", "8d", 0.0687, 0.5358, 0.7322], ["O", "8d", 0.2371, 0.6564, 0.5023], ["O", "8d", 0.1753, 0.5634, 0.0186]], "relaxed_in": "r²SCAN+rVV10", "starting_structure": "a calculated one from the Alexandria database"}, "ground_state": {"method": "r²SCAN+rVV10", "program": "dft", "energy_above_hull_meV_per_atom": 84, "magnetic_order": "none"}, "notes_on_the_results": {"notes": ["Among the atoms of V, Vzz lies along 4 different directions.", "By Löwdin's projections, V's d orbitals hold 3.20 electrons, and dxy + dx²−y² − (dxz + dyz)/2 − dz² is +0.14, with z along the axis of Vzz. These counts move charge from anions to cations, so they compare only between sites with like neighbours, and to about 0.03 electron. A positive imbalance makes Vzz more positive, but uneven p orbitals, which aren't counted, often outweigh it.", "Where the asymmetry is near 1, Vzz's sign and axis say little.", "The remaining notes are on the crystal's structure and ground state.", "The crystal's relaxation moved far from the starting structure.", "The crystal's strongest bonds, judged by their lengths, formed chains before its relaxation, and now form a three-dimensional network."]}, "run_times": {"this_property": ["r²SCAN+rVV10 single point with electric field gradients (44 atoms, 60 k-points): 23 s on 16 vCPUs (AMD EPYC).", "r²SCAN+rVV10 single point (44 atoms, 60 k-points): 28 s on 16 vCPUs (AMD EPYC).", "Together these used 14 vCPU-minutes."]}}